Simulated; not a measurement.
{"formula": "La6SiP2S3", "space_group": "C2/m", "property": "Bader charges", "method": {"name": "r²SCAN+rVV10, with Bader's analysis of the density", "program": "our DFT code", "known_error": "In our tests on over 100 crystals, our DFT code's and VASP's mean charges of an element differed by 0.01 e in the median, and by about 0.3 e at most, in perchlorates, where our DFT code's match a calculation with all the electrons."}, "notes": ["Sites are numbered by element in the order of the structure's list, and are given only where an element's atoms differ by 0.05 e or more.", "A Bader charge is not an oxidation state: in a salt it's usually smaller, and in an alloy it also counts how the atoms share the space.", "Our own script averages the atoms' charges, and gives any maximum of the density on a bond between two like atoms of a non-metal or metalloid to those atoms.", "Electrons between the atoms, as in an electride, count as an atom's unless the density has a maximum there."], "structure": {"cell": {"a": 18.482, "b": 4.246, "c": 8.481, "beta": 103.13}, "sites": [["La", "4i", 0.166, 0, 0.0863], ["La", "4i", 0.1679, 0, 0.5798], ["La", "4i", 0.499, 0, 0.7502], ["Si", "2a", 0, 0, 0], ["P", "4i", 0.3321, 0, 0.6647], ["S", "2c", 0, 0, 0.5], ["S", "4i", 0.3329, 0, 0.1681]], "relaxed_in": "r²SCAN+rVV10", "starting_structure": "a calculated one from the Alexandria database"}, "values": {"mean_charges_e": {"La": 1.64, "Si": -1.85, "P": -1.8, "S": -1.46}, "charges_of_unlike_sites_e": {"La1": 1.64, "La2": 1.69, "La3": 1.6}, "mean_basin_volumes_Å3": {"La": 22.7, "Si": 34.2, "P": 32.0, "S": 29.8}}, "ground_state": {"method": "r²SCAN+rVV10", "program": "our DFT code", "energy_above_hull_meV_per_atom": 15, "magnetic_order": "none"}, "run_times": {"this_property": ["Our DFT code, r²SCAN+rVV10 single point with Bader charges (12 atoms, 288 k-points): 18 s on 16 vCPUs (AMD EPYC)."]}}